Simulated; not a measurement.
{"material": "P6/mmm NbB₂(0001) on Fm-3m Rh₂P(110)", "family": "joints between two conductors", "design": {"substrate": "Rh2P", "film": "NbB2", "fit": 1}, "method": "One abrupt interface between two stoichiometric slabs in vacuum, at 0 K, with the film strained to the substrate. Indices are on the axes of each space group's standard setting. Each crystal was relaxed beforehand in r²SCAN+rVV10 in VASP. The learned potential PET-MAD ranked its faces and endings, and with D3 chose the arrangement, and but for magnetic metals and some other magnets set the film's thinning and inner displacements and each slab's far face, which DFT holds as they are. r²SCAN+rVV10 in our DFT code (PAW, 480 eV, dipole correction) relaxed up to 6 Å on each side of the interface, and the same atoms of each slab alone, for up to three pairs of endings. The values are those of the pair with the highest work of separation less the cost of its two cuts, which is the potential's less what the bare slabs gain in DFT.", "check_against_measurements": {"summary": "The works were compared with published values for 30 pairs. The 6 pairs of solid elements, whose values rest on estimated surface energies, were 0.27 J/m² off (root mean square), but the 24 of a metal on a carbide, nitride or boride, mostly measured as liquid drops and then raised by 28% (the median by which the solid metals' calculated surface energies exceed their liquids' measured surface tensions), were 1.3 J/m² too high on average, and their differences hardly beat predicting none (1.15 against 1.26 J/m²). The work functions of 41 faces, nearly all of elements, were 0.31 eV off, and 0.11 eV too low on average. Works between other compounds, and the distance, are unchecked. About a fifth of the library was added after this comparison: most of its magnets, ordered alloys and semimetals, every crystal of over 24 atoms, and those with Pr, Nd or a noble gas.", "properties": {"work of separation": {"bar": "missed, with an error in a change of 1.18 J/m², against a bar of 0.45 and 1.44 for predicting no change", "least_change_taken_as_resolved": "1.45 J/m²"}, "contact potential": {"bar": "missed, with an error in a change of 0.41 eV, against a bar of 0.30 and 0.82 for predicting no change", "least_change_taken_as_resolved": "0.45 eV"}}}, "warnings": ["Nothing tests how far the two crystals would react in time, or whether this interface could be grown. Other faces, endings or oxygen contents can give very different values."], "substrate": {"formula": "Rh2P", "space_group": "Fm-3m", "lattice_lengths_A": [5.498, 5.498, 5.498], "face": "(110)", "cells_in_the_ending": 1, "outer_planes_before_relaxing": "Rh₂P, Rh₂P at 1.9 Å", "on_the_relaxed_bare_face": "each element's outermost atom lies at a depth of 0.0 Å for P and 0.0 Å for Rh", "bare_work_function_eV": 4.9}, "film": {"formula": "NbB2", "space_group": "P6/mmm", "lattice_lengths_A": [3.098, 3.098, 3.32], "face": "(0001)", "cells_in_the_ending": 1, "outer_planes_before_relaxing": "Nb, B₂ at 1.7 Å", "on_the_relaxed_bare_face": "each element's outermost atom lies at a depth of 0.0 Å for Nb and 1.5 Å for B", "note": "The lattice lengths are the unstrained crystal's, and the bare levels the strained film's.", "bare_work_function_eV": 4.57}, "fit": "10 cells of NbB₂(0001) on 4 of Rh₂P(110), with [1-100] along [001], in 85.5 Å² and 192 atoms; the film is strained by +2.5% and +0.4% in the plane and −0.8% along its normal", "values": {"work_of_separation_J_per_m2": 4.55, "shortest_distance_across_A": 2.44, "contact_potential_eV": -0.32}, "standard_errors": {}, "definitions": {"work_of_separation_J_per_m2": "The energy to part the interface into two relaxed slabs, with the film still strained.", "shortest_distance_across_A": "The shortest distance between an atom of the substrate and one of the film.", "contact_potential_eV": "The film's work function less the substrate's, on the bare faces that join."}, "search": ["the learned potential PET-MAD, with D3's dispersion, relaxed 32 placings of 2 pairs of endings, and has a work of separation of 4.97 J/m² for this one", "Rh₂P ends, before relaxing and in one cell of its face, in Rh₂P, Rh₂P at 1.9 Å", "NbB₂ ends, before relaxing and in one cell of its face, in Nb, B₂ at 1.7 Å"], "other_endings": [], "bonding": "shortest distance across 2.44 Å (Nb–P, the film's atom first); contacts within 1.17 times their covalent radii and 0.7 Å of both atoms' shortest: Nb–P 7.0 per nm² at 2.44–2.90 Å, Nb–Rh 23.4 per nm² at 2.60–3.03 Å", "structure": {"cell_A": [[0.0, 5.498, 0.0], [-15.551, 0.0, 0.0], [0.0, 0.0, 38.4]], "symbols": "Rh Rh P Rh Rh P Rh Rh P Rh Rh P Rh Rh P Rh Rh P Rh Rh P Rh Rh P Rh Rh P Rh Rh P Rh Rh P Rh Rh P Rh Rh P Rh Rh P Rh Rh P Rh Rh P Rh Rh P Rh Rh P Rh Rh P Rh Rh P Rh Rh P Rh Rh P Rh Rh P Rh Rh P B B Nb B B Nb B B Nb B B Nb B B Nb B B Nb B B Nb B B Nb B B Nb B B Nb B B Nb B B Nb B B Nb B B Nb B B Nb B B Nb B B Nb B B Nb B B Nb B B Nb B B Nb B B Nb B B Nb B B Nb B B Nb B B Nb B B Nb B B Nb B B Nb B B Nb B B Nb B B Nb B B Nb B B Nb B B Nb B B Nb B B Nb B B Nb B B Nb B B Nb", "substrate_atoms": 72, "positions_from_the_learned_potential_A": [[-7.77, 4.12, 7.56], [-11.66, 1.38, 7.56], [-9.72, 2.75, 7.59], [-9.72, 1.37, 9.47], [-9.72, 4.13, 9.48], [-11.66, 0.0, 9.43], [-11.66, 4.13, 11.39], [-7.78, 1.37, 11.39], [-9.72, 2.75, 11.39], [-9.72, 1.37, 13.34], [-9.72, 4.13, 13.34], [-11.67, 0.0, 13.34], [-11.68, 4.12, 15.3], [-11.68, 1.37, 15.31], [-9.72, 2.75, 15.23], [-9.72, 1.41, 17.22], [-9.72, 4.08, 17.22], [-11.62, 5.49, 17.27], [-3.89, 4.12, 7.56], [-7.78, 1.38, 7.56], [-5.83, 2.75, 7.59], [-5.83, 1.37, 9.47], [-5.83, 4.13, 9.48], [-7.78, 0.0, 9.43], [-7.77, 4.13, 11.39], [-3.89, 1.37, 11.39], [-5.83, 2.75, 11.39], [-5.85, 1.37, 13.32], [-5.85, 4.12, 13.32], [-7.77, 0.0, 13.34], [-7.76, 4.12, 15.31], [-7.76, 1.37, 15.31], [-5.86, 2.75, 15.27], [-5.75, 1.36, 17.26], [-5.75, 4.13, 17.26], [-7.82, 5.49, 17.27], [-15.55, 4.12, 7.56], [-3.89, 1.38, 7.56], [-1.94, 2.75, 7.59], [-1.94, 1.37, 9.47], [-1.94, 4.13, 9.48], [-3.89, 0.0, 9.43], [-3.89, 4.13, 11.39], [-0.0, 1.37, 11.39], [-1.94, 2.75, 11.39], [-1.94, 1.37, 13.31], [-1.94, 4.13, 13.31], [-3.9, 0.0, 13.28], [-3.89, 4.1, 15.19], [-3.89, 1.4, 15.19], [-1.94, 2.75, 15.24], [-1.94, 1.36, 17.2], [-1.94, 4.14, 17.2], [-3.86, 0.0, 16.96], [-11.66, 4.12, 7.56], [-0.0, 1.38, 7.56], [-13.6, 2.75, 7.59], [-13.61, 1.37, 9.47], [-13.61, 4.13, 9.48], [-15.55, 0.0, 9.43], [-15.55, 4.13, 11.39], [-11.66, 1.37, 11.39], [-13.61, 2.75, 11.39], [-13.59, 1.37, 13.32], [-13.59, 4.12, 13.32], [-15.54, 0.0, 13.28], [-15.55, 4.1, 15.19], [-15.55, 1.4, 15.19], [-13.58, 2.75, 15.27], [-13.69, 1.37, 17.26], [-13.69, 4.13, 17.26], [-0.02, 0.0, 16.96], [-0.39, 1.83, 30.84], [-1.95, 0.92, 30.84], [-0.39, 5.5, 29.23], [-0.39, 1.83, 27.56], [-1.95, 0.92, 27.56], [-0.39, 0.0, 25.92], [-0.39, 1.83, 24.27], [-1.94, 0.92, 24.27], [-0.39, 0.0, 22.63], [-0.39, 1.83, 20.95], [-1.95, 0.91, 20.96], [-0.37, 0.0, 19.37], [-3.5, 1.83, 30.84], [-5.06, 0.92, 30.84], [-3.5, 5.5, 29.23], [-3.5, 1.83, 27.56], [-5.06, 0.92, 27.56], [-3.5, 0.0, 25.92], [-3.5, 1.83, 24.27], [-5.05, 0.92, 24.27], [-3.49, 0.0, 22.63], [-3.5, 1.83, 20.95], [-5.05, 0.92, 20.98], [-3.52, 0.0, 19.37], [-1.95, 4.58, 30.84], [-3.5, 3.67, 30.84], [-1.95, 2.75, 29.23], [-1.94, 4.58, 27.56], [-3.5, 3.67, 27.56], [-1.94, 2.75, 25.92], [-1.94, 4.58, 24.27], [-3.5, 3.67, 24.27], [-1.94, 2.75, 22.61], [-1.95, 4.59, 20.96], [-3.5, 3.67, 20.95], [-1.94, 2.75, 19.42], [-6.61, 1.83, 30.84], [-8.17, 0.92, 30.84], [-6.61, 5.5, 29.23], [-6.61, 1.83, 27.56], [-8.17, 0.92, 27.56], [-6.61, 0.0, 25.92], [-6.61, 1.83, 24.27], [-8.16, 0.92, 24.27], [-6.61, 0.0, 22.62], [-6.62, 1.84, 20.97], [-8.17, 0.94, 20.96], [-6.62, 0.0, 19.52], [-5.06, 4.58, 30.84], [-6.61, 3.67, 30.84], [-5.06, 2.75, 29.23], [-5.05, 4.58, 27.56], [-6.61, 3.67, 27.56], [-5.05, 2.75, 25.92], [-5.05, 4.58, 24.27], [-6.61, 3.67, 24.27], [-5.05, 2.75, 22.62], [-5.05, 4.58, 20.98], [-6.62, 3.66, 20.97], [-5.09, 2.75, 19.42], [-9.72, 1.83, 30.84], [-11.28, 0.92, 30.84], [-9.72, 5.5, 29.23], [-9.72, 1.83, 27.56], [-11.28, 0.92, 27.56], [-9.72, 0.0, 25.92], [-9.72, 1.83, 24.27], [-11.27, 0.92, 24.27], [-9.72, 0.0, 22.61], [-9.72, 1.85, 20.95], [-11.27, 0.94, 20.97], [-9.72, 0.0, 19.46], [-8.17, 4.58, 30.84], [-9.72, 3.67, 30.84], [-8.17, 2.75, 29.23], [-8.16, 4.58, 27.56], [-9.72, 3.67, 27.56], [-8.16, 2.75, 25.92], [-8.16, 4.58, 24.27], [-9.72, 3.67, 24.27], [-8.17, 2.75, 22.61], [-8.17, 4.56, 20.96], [-9.72, 3.65, 20.95], [-8.18, 2.75, 19.31], [-12.83, 1.83, 30.84], [-14.39, 0.92, 30.84], [-12.83, 5.5, 29.23], [-12.83, 1.83, 27.56], [-14.39, 0.92, 27.56], [-12.83, 0.0, 25.92], [-12.83, 1.83, 24.27], [-14.38, 0.92, 24.27], [-12.83, 0.0, 22.62], [-12.82, 1.84, 20.97], [-14.39, 0.92, 20.98], [-12.83, 0.0, 19.52], [-11.28, 4.58, 30.84], [-12.83, 3.67, 30.84], [-11.28, 2.75, 29.23], [-11.27, 4.58, 27.56], [-12.83, 3.67, 27.56], [-11.27, 2.75, 25.92], [-11.27, 4.58, 24.27], [-12.83, 3.67, 24.27], [-11.27, 2.75, 22.61], [-11.27, 4.56, 20.97], [-12.82, 3.66, 20.97], [-11.26, 2.75, 19.32], [-14.39, 4.58, 30.84], [-0.39, 3.67, 30.84], [-14.39, 2.75, 29.23], [-14.38, 4.58, 27.56], [-0.39, 3.67, 27.56], [-14.38, 2.75, 25.92], [-14.38, 4.58, 24.27], [-0.39, 3.67, 24.27], [-14.39, 2.75, 22.62], [-14.39, 4.58, 20.98], [-0.39, 3.67, 20.95], [-14.35, 2.75, 19.42]], "relaxed_positions_A": [[-7.77, 4.12, 7.56], [-11.66, 1.38, 7.56], [-9.72, 2.75, 7.59], [-9.72, 1.37, 9.47], [-9.72, 4.13, 9.48], [-11.66, 0.0, 9.43], [-11.66, 4.13, 11.39], [-7.78, 1.37, 11.39], [-9.72, 2.75, 11.39], [-9.72, 1.37, 13.35], [-9.72, 4.13, 13.35], [-11.67, 0.0, 13.36], [-11.68, 4.12, 15.33], [-11.68, 1.38, 15.33], [-9.72, 2.75, 15.23], [-9.72, 1.43, 17.26], [-9.72, 4.07, 17.26], [-11.61, 5.5, 17.3], [-3.89, 4.12, 7.56], [-7.78, 1.38, 7.56], [-5.83, 2.75, 7.59], [-5.83, 1.37, 9.47], [-5.83, 4.13, 9.48], [-7.78, 0.0, 9.43], [-7.77, 4.13, 11.39], [-3.89, 1.37, 11.39], [-5.83, 2.75, 11.39], [-5.84, 1.37, 13.33], [-5.84, 4.13, 13.33], [-7.77, 0.0, 13.36], [-7.76, 4.12, 15.33], [-7.76, 1.38, 15.33], [-5.86, 2.75, 15.28], [-5.77, 1.37, 17.3], [-5.77, 4.13, 17.3], [-7.83, 5.5, 17.3], [-15.55, 4.12, 7.56], [-3.89, 1.38, 7.56], [-1.94, 2.75, 7.59], [-1.94, 1.37, 9.47], [-1.94, 4.13, 9.48], [-3.89, 0.0, 9.43], [-3.89, 4.13, 11.39], [-0.0, 1.37, 11.39], [-1.94, 2.75, 11.39], [-1.94, 1.37, 13.32], [-1.94, 4.13, 13.32], [-3.9, 0.0, 13.31], [-3.89, 4.1, 15.23], [-3.89, 1.4, 15.23], [-1.94, 2.75, 15.25], [-1.94, 1.36, 17.24], [-1.94, 4.14, 17.24], [-3.88, 0.0, 17.01], [-11.66, 4.12, 7.56], [-0.0, 1.38, 7.56], [-13.6, 2.75, 7.59], [-13.61, 1.37, 9.47], [-13.61, 4.13, 9.48], [-15.55, 0.0, 9.43], [-15.55, 4.13, 11.39], [-11.66, 1.37, 11.39], [-13.61, 2.75, 11.39], [-13.59, 1.37, 13.33], [-13.59, 4.13, 13.33], [-15.54, 0.0, 13.31], [-15.55, 4.1, 15.24], [-15.55, 1.4, 15.23], [-13.58, 2.75, 15.28], [-13.67, 1.37, 17.3], [-13.67, 4.13, 17.3], [-0.01, 0.0, 17.01], [-0.39, 1.83, 30.87], [-1.95, 0.92, 30.87], [-0.39, 5.5, 29.26], [-0.39, 1.83, 27.6], [-1.95, 0.92, 27.59], [-0.39, 0.0, 25.95], [-0.39, 1.83, 24.3], [-1.94, 0.92, 24.3], [-0.39, 0.0, 22.69], [-0.4, 1.83, 21.0], [-1.94, 0.91, 21.0], [-0.35, 0.0, 19.42], [-3.5, 1.83, 30.87], [-5.06, 0.92, 30.87], [-3.5, 5.5, 29.26], [-3.5, 1.83, 27.6], [-5.06, 0.92, 27.59], [-3.5, 0.0, 25.95], [-3.5, 1.83, 24.3], [-5.06, 0.92, 24.3], [-3.5, 0.0, 22.69], [-3.49, 1.83, 21.0], [-5.05, 0.92, 21.03], [-3.54, 0.0, 19.42], [-1.95, 4.58, 30.87], [-3.5, 3.67, 30.87], [-1.95, 2.75, 29.26], [-1.94, 4.58, 27.6], [-3.5, 3.67, 27.59], [-1.94, 2.75, 25.95], [-1.94, 4.58, 24.3], [-3.5, 3.67, 24.3], [-1.94, 2.75, 22.67], [-1.94, 4.59, 21.0], [-3.49, 3.67, 21.0], [-1.94, 2.75, 19.44], [-6.61, 1.83, 30.87], [-8.17, 0.92, 30.87], [-6.61, 5.5, 29.26], [-6.61, 1.83, 27.6], [-8.17, 0.92, 27.59], [-6.61, 0.0, 25.95], [-6.61, 1.83, 24.3], [-8.17, 0.92, 24.3], [-6.61, 0.0, 22.67], [-6.61, 1.84, 21.01], [-8.17, 0.94, 21.0], [-6.62, 0.0, 19.56], [-5.06, 4.58, 30.87], [-6.61, 3.67, 30.87], [-5.06, 2.75, 29.26], [-5.06, 4.58, 27.6], [-6.61, 3.67, 27.59], [-5.05, 2.75, 25.95], [-5.05, 4.58, 24.3], [-6.61, 3.67, 24.3], [-5.05, 2.75, 22.67], [-5.05, 4.58, 21.03], [-6.61, 3.66, 21.01], [-5.09, 2.75, 19.47], [-9.72, 1.83, 30.87], [-11.28, 0.92, 30.87], [-9.72, 5.5, 29.26], [-9.72, 1.83, 27.6], [-11.28, 0.92, 27.59], [-9.72, 0.0, 25.95], [-9.72, 1.83, 24.3], [-11.28, 0.92, 24.3], [-9.72, 0.0, 22.66], [-9.72, 1.84, 20.98], [-11.27, 0.94, 21.0], [-9.72, 0.0, 19.5], [-8.17, 4.58, 30.87], [-9.72, 3.67, 30.87], [-8.17, 2.75, 29.26], [-8.17, 4.58, 27.6], [-9.72, 3.67, 27.59], [-8.16, 2.75, 25.95], [-8.16, 4.58, 24.3], [-9.72, 3.67, 24.3], [-8.17, 2.75, 22.65], [-8.17, 4.56, 21.0], [-9.72, 3.66, 20.98], [-8.18, 2.75, 19.39], [-12.83, 1.83, 30.87], [-14.39, 0.92, 30.87], [-12.83, 5.5, 29.26], [-12.83, 1.83, 27.6], [-14.39, 0.92, 27.59], [-12.83, 0.0, 25.95], [-12.83, 1.83, 24.3], [-14.39, 0.92, 24.3], [-12.83, 0.0, 22.67], [-12.83, 1.84, 21.01], [-14.39, 0.92, 21.03], [-12.82, 0.0, 19.56], [-11.28, 4.58, 30.87], [-12.83, 3.67, 30.87], [-11.28, 2.75, 29.26], [-11.28, 4.58, 27.6], [-12.83, 3.67, 27.59], [-11.28, 2.75, 25.95], [-11.28, 4.58, 24.3], [-12.83, 3.67, 24.3], [-11.27, 2.75, 22.65], [-11.27, 4.56, 21.0], [-12.83, 3.66, 21.01], [-11.26, 2.75, 19.39], [-14.39, 4.58, 30.87], [-0.39, 3.67, 30.87], [-14.39, 2.75, 29.26], [-14.39, 4.58, 27.6], [-0.39, 3.67, 27.59], [-14.39, 2.75, 25.95], [-14.39, 4.58, 24.3], [-0.39, 3.67, 24.3], [-14.39, 2.75, 22.67], [-14.39, 4.58, 21.03], [-0.4, 3.67, 21.0], [-14.35, 2.75, 19.47]], "largest_force_eV_per_A": 0.017}, "run_times": ["structure search with the learned potential PET-MAD and D3 (192 atoms): 290 s on 16 vCPUs (AMD EPYC).", "r²SCAN+rVV10 relaxation of a slab in our DFT code, 3 runs (72 to 192 atoms): 127 to 1,407 s each on 16 vCPUs (Intel Xeon).", "r²SCAN+rVV10 single point of a slab in our DFT code, 3 runs (72 to 192 atoms): 102 to 612 s each on 16 vCPUs (Intel Xeon)."]}